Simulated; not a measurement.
{"subject": "Diffusion of one Ti adatom on Co(10-10)", "series": ["Adatoms on Co(10-10), in which the adatom changes", "Ti adatoms on metals' hcp (10-10) faces, in which the substrate's metal changes"], "substrate": "The cell has Co₆₄ and one adatom, in 10.06 × 8.18 Å at 90°, and is 23.1 Å high. It was cut from the hcp crystal (a = 2.516 Å in RPBE, and r²SCAN+rVV10's c/a of 1.626), with close-packed rows along x, and its lowest 24 atoms are held. In RPBE the slab's moments of over 0.3 μB are all parallel. The clean slab was relaxed in each semilocal method, also from one random shake, which found nothing lower by over 0.02 eV. No other reconstruction was tried, whatever the real face does.", "method": {"RPBE": "Plane-wave PAW in the DFT code, with a cutoff of 420 eV (the middle of a smooth one), 3 × 4 k-points shifted off Γ, Gaussian smearing of 0.15 eV extrapolated to zero, and a dipole correction. Spin is collinear, with a free moment. Each site and saddle is converged to 0.03 eV/Å on DFT's own forces, and each saddle's DFT curvature along its path is negative or nearly zero, unless a doubt says otherwise. Forces had an SCF tolerance of 1e-6 eV an atom, which is looser than the default. Each energy had the default, and the program's search for lower electronic states. In a magnetic slab that search keeps the order of the slab's moments.", "r²SCAN+rVV10": "Converged in the same way at its own lattice constant (-2.1%), with a cutoff of 510 eV. RPBE's points didn't give its barriers, so it had a search of its own, from those paths.", "search": "The learned potential PET-OMat-S v1.0.0, corrected to this case's 31 RPBE points, proposed the structures. From 8 unlike places it found 2 sites and traced 4 paths between sites, and 5 exchanges with one surface atom, of which DFT followed the lowest if it came within about 0.6 eV of the hops. Every energy here is DFT's, but which sites a saddle joins, and the stability of each point in other directions, rest on that corrected potential.", "left_out": "The energies have no zero-point or thermal part, and no spin–orbit coupling. The cell is neutral, and the surface has no defects but those named."}, "known_errors": ["Against 87 measured barriers on flat faces, mostly of metals, r²SCAN+rVV10's median error is 26% (0.08 eV), more often too high than too low, which misses our mark of 20%. Between cases that share an adatom or a substrate and differ by over 0.1 eV, it has the right order in 169 of 186 pairs, with a mean error of 47% of the mean difference. The measurements have errors too, and those of different laboratories sometimes differ severalfold. On the 67 that all three have, the median errors are 25% in r²SCAN+rVV10, 26% in PBEsol and 19% in RPBE.", "Against 26 measured adsorption energies of metal atoms, nearly all on metals, r²SCAN+rVV10's median error is 26% (0.53 eV; always guessing the measured median gives 15%), and it binds too strongly in 21. That misses our mark of 10%.", "A harder search from other starts, begun on another potential, was made for 24 random cases of this sort. It changed none of 31 barriers by over 0.03 eV, and 2 more had a value in only one of the searches. Rearranged structures are only met by chance, and it met one over 0.1 eV below the usual search's lowest in 1 of those cases. In one its lowest site was 1.6 eV (20%) higher.", "In 15 random cases on flat metals, two more layers with a finer k-mesh and more vacuum changed barriers by a mean of 0.01 eV (2% of their mean size) and at most 0.03 eV, and adsorption energies by a mean of 0.04 eV (1% or less of their mean size) and at most 0.14 eV. In 1 case the larger cell gave no barrier. In one more the two cells' lowest sites were unlike structures, 2.8 eV apart.", "In 11 random cases on flat metals, a wider cell changed barriers by a mean of 0.01 eV (3% of their mean size) and at most 0.07 eV, and adsorption energies by a mean of 0.04 eV (1% of their mean size) and at most 0.11 eV. In one more the two cells' lowest sites were unlike structures, 1.1 eV apart."], "meanings": "An adsorption energy is from the clean slab and the free atom, and is negative where the atom binds. A barrier for hopping is the highest saddle on the lowest route that was found from the adatom's lowest site to a copy of it, less that site's energy. A structure counts as rearranged, and not as a site, if an atom of the slab has left its place, or if the adatom lies over 2 Å below where it would touch the slab from above (by covalent radii). In an exchange the adatom takes a surface atom's place, and that atom becomes the adatom. Its barrier also counts from the lowest site.", "energies_eV": {"barrier for hopping, in the easiest direction": {"RPBE": 0.079, "r²SCAN+rVV10": 0.104}, "barrier for hopping, in any other direction": {"RPBE": 0.906, "r²SCAN+rVV10": 1.08}, "barrier for exchange with a surface atom": {"RPBE": 1.057, "r²SCAN+rVV10": 1.167}, "adsorption energy": {"RPBE": -5.107, "r²SCAN+rVV10": -5.2}}, "rates_per_second": {"about": "At 25, 100, 250 and 400 °C, for crossing one copy of that saddle from the site that its barrier counts from, by transition-state theory with no tunnelling or recrossing. Every method takes RPBE's prefactors, which treat the adatom alone, on a held slab, as a quantum harmonic oscillator. The prefactors haven't been checked against measurements, and an error of 0.1 eV in a barrier changes a rate 49-fold at 25 °C and 5.6-fold at 400 °C.", "hopping, in the easiest direction": {"prefactor": "2.9e12, 2.9e12, 2.9e12, 2.9e12 (from vibrations of 2.2, 2.5 and 7.2 THz at the site, and 1.9 and 7.2 THz across the saddle)", "RPBE": "1.3e11, 2.5e11, 5.0e11, 7.4e11", "r²SCAN+rVV10": "5.1e10, 1.1e11, 2.9e11, 4.8e11"}, "hopping, in any other direction": {"prefactor": "2.5e12, 2.5e12, 2.5e12, 2.5e12 (from vibrations of 2.2, 2.5 and 7.2 THz at the site, and 2.3 and 7.1 THz across the saddle)", "RPBE": "1.2e-3, 1.5e0, 4.7e3, 4.2e5", "r²SCAN+rVV10": "1.4e-6, 6.6e-3, 9.9e1, 2.1e4"}, "exchange with a surface atom": {"prefactor": "2.9e12, 2.9e12, 2.9e12, 2.9e12 (assumed to be that for hopping in the easiest direction, so these rates may be tenfold off or more)", "RPBE": "4.0e-6, 1.5e-2, 1.9e2, 3.5e4", "r²SCAN+rVV10": "5.5e-8, 5.0e-4, 1.7e1, 5.3e3"}}, "routes_in_RPBE": {"barrier for hopping, in the easiest direction": "The route runs along the close-packed rows. On the corrected potential the route has 2 moves, of 1.3 and 1.3 Å, and advances by (2.5, 0.0) Å.", "barrier for hopping, in any other direction": "The route runs across the close-packed rows. On the corrected potential the route has 1 move, of 4.1 Å, and advances by (0.0, 4.1) Å.", "barrier for exchange with a surface atom": "On the corrected potential the Co atom that is pushed out ends 4.4 Å from where the adatom was, across the close-packed rows."}, "sites_and_saddles_in_RPBE": {"lowest site": {"place": "a long bridge, in the trough", "nearest_neighbours_A": "2 Co at 2.31, 2 Co at 2.45", "height_over_the_clean_slab's_outermost_atom_A": 1.29, "most_displaced_atom_of_the_slab": "Co, by 0.05 Å", "adatom's_Bader_charge_e": 0.99, "adatom's_Hirshfeld_moment_muB_along_the_top_layer's": -1.12, "change_in_the_work_function_eV": -0.79, "atoms_around_the_adatom_A": "Ti 0.00 0.00 0.00; Co -1.31 0.00 -1.91; Co 1.31 0.00 -1.91; Co 0.00 -2.07 -1.30; Co 0.00 2.08 -1.30; Co -2.49 -2.03 -1.25; Co -2.49 2.04 -1.26; Co 2.50 -2.03 -1.25; Co 2.50 2.04 -1.26; Co 0.00 0.00 -4.10; Co -1.27 -2.04 -3.39; Co 1.27 -2.04 -3.39; Co -1.26 2.04 -3.39; Co 1.27 2.04 -3.39"}, "saddle of the hop in the easiest direction": {"energy_over_the_lowest_site_eV": 0.079, "place": "0.5 Å from a hollow of the trough", "nearest_neighbours_A": "1 Co at 2.14, 2 Co at 2.51", "height_over_the_clean_slab's_outermost_atom_A": 1.31, "most_displaced_atom_of_the_slab": "Co, by 0.14 Å", "adatom's_Bader_charge_e": 0.99, "adatom's_Hirshfeld_moment_muB_along_the_top_layer's": -1.18, "change_in_the_work_function_eV": -0.74, "adatom's_rough_share_of_the_motion_along_the_path": 0.94, "atoms_around_the_adatom_A": "Ti 0.00 0.00 0.00; Co 0.56 0.00 -2.07; Co -0.74 -2.03 -1.27; Co -0.74 2.04 -1.27; Co -2.01 0.00 -1.89; Co 1.75 -2.02 -1.26; Co 1.75 2.03 -1.26; Co 3.03 0.00 -1.90; Co 0.52 -2.06 -3.40; Co 0.52 2.07 -3.40; Co -3.24 -2.04 -1.29; Co -3.24 2.05 -1.29"}, "saddle of the hop in another direction": {"energy_over_the_lowest_site_eV": 0.906, "place": "a short bridge, on a row", "nearest_neighbours_A": "1 Co at 2.11, 1 Co at 2.12", "height_over_the_clean_slab's_outermost_atom_A": 1.6, "most_displaced_atom_of_the_slab": "Co, by 0.08 Å", "adatom's_Bader_charge_e": 0.9, "adatom's_Hirshfeld_moment_muB_along_the_top_layer's": -1.08, "change_in_the_work_function_eV": -1.05, "adatom's_rough_share_of_the_motion_along_the_path": 0.88, "atoms_around_the_adatom_A": "Ti 0.00 0.00 0.00; Co 1.32 0.03 -1.65; Co -1.33 0.03 -1.65; Co 0.00 -2.02 -2.15; Co 0.00 2.07 -2.15; Co -0.01 0.02 -3.72; Co 2.53 -2.03 -2.22; Co -2.53 -2.03 -2.22; Co 2.52 2.08 -2.22; Co -2.53 2.08 -2.22; Co 3.76 0.03 -1.63; Co -3.77 0.02 -1.63"}, "saddle of the exchange": {"energy_over_the_lowest_site_eV": 1.057, "nearest_neighbours_A": "1 Co at 2.25, 2 Co at 2.30", "height_over_the_clean_slab's_outermost_atom_A": 0.93, "most_displaced_atom_of_the_slab": "Co, by 1.44 Å, with its neighbours 1 Ti at 2.25, 2 Co at 2.30 Å", "adatom's_Bader_charge_e": 1.05, "adatom's_Hirshfeld_moment_muB_along_the_top_layer's": -0.94, "change_in_the_work_function_eV": -0.56, "atoms_around_the_adatom_A": "Ti 0.00 0.00 0.00; Co 0.00 -2.25 -0.01; Co -1.33 0.99 -1.59; Co 1.34 0.99 -1.59; Co -2.40 -1.17 -0.85; Co 2.40 -1.17 -0.85; Co 0.00 2.96 -0.92; Co -1.24 -1.13 -2.95; Co 1.24 -1.13 -2.95; Co 0.00 0.90 -3.74; Co -1.33 -3.26 -1.60; Co 1.33 -3.26 -1.60; Co -2.51 2.95 -0.91; Co 2.52 2.95 -0.91; Co -3.78 0.87 -1.53; Co 3.78 0.87 -1.53"}, "end of the exchange": {"nearest_neighbours_A": "2 Co at 2.47, 2 Co at 2.58, 2 Co at 2.65, 1 Co at 2.67, 1 Co at 2.71, 1 Co at 2.72", "height_over_the_clean_slab's_outermost_atom_A": 0.25, "most_displaced_atom_of_the_slab": "Co, by 2.63 Å, with its neighbours 1 Co at 2.29, 1 Co at 2.30, 1 Co at 2.32, 1 Ti at 2.67 Å", "place": "in the place of the atom that it pushed out", "adatom's_Bader_charge_e": 1.16, "adatom's_Hirshfeld_moment_muB_along_the_top_layer's": -0.94, "change_in_the_work_function_eV": -0.4, "atoms_around_the_adatom_A": "Ti 0.00 0.00 0.00; Co 1.32 1.89 -0.90; Co -1.32 1.89 -0.90; Co -2.56 -0.18 -0.25; Co 2.56 -0.18 -0.25; Co 1.25 -0.19 -2.33; Co -1.25 -0.19 -2.33; Co -0.01 -2.47 1.03; Co 1.32 -2.22 -0.83; Co -1.32 -2.22 -0.84; Co 0.00 1.86 -3.03; Co 0.00 -2.21 -3.05; Co 0.00 3.79 -0.27"}, "other site 1": {"energy_over_the_lowest_site_eV": 0.059, "place": "a hollow of the trough", "nearest_neighbours_A": "1 Co at 2.12", "height_over_the_clean_slab's_outermost_atom_A": 1.31, "most_displaced_atom_of_the_slab": "Co, by 0.19 Å", "adatom's_Bader_charge_e": 0.99, "adatom's_Hirshfeld_moment_muB_along_the_top_layer's": -1.24, "change_in_the_work_function_eV": -0.71, "atoms_around_the_adatom_A": "Ti 0.00 0.00 0.00; Co 0.02 0.00 -2.12; Co -1.22 -2.02 -1.26; Co -1.22 2.02 -1.26; Co 1.26 -2.02 -1.26; Co 1.26 2.02 -1.26; Co -2.48 0.00 -1.87; Co 2.52 0.00 -1.87; Co 0.02 -2.07 -3.40; Co 0.02 2.07 -3.40"}}, "in_the_other_searches": {"r²SCAN+rVV10": {"lowest site": {"place": "a hollow of the trough", "nearest_neighbours_A": "1 Co at 2.15", "size_of_the_adatom's_moment_muB": 1.62}, "saddle of the easiest hop": {"place": "0.5 Å from a long bridge, in the trough", "nearest_neighbours_A": "1 Co at 2.21, 1 Co at 2.38, 1 Co at 2.54, 1 Co at 2.59", "size_of_the_adatom's_moment_muB": 1.53}}}, "clean_surface": {"work_function_eV": {"RPBE": 4.54, "r²SCAN+rVV10": 4.82}, "top_layer's_d_band_centre_from_the_Fermi_level_eV": {"RPBE": {"Co": -1.37}}, "largest_Hirshfeld_moment_of_an_atom_muB": {"RPBE": 1.88, "r²SCAN+rVV10": 1.96}}, "free_atom": {"moment_muB": {"RPBE": 3.7, "r²SCAN+rVV10": 4.0}, "note": "Each is that method's lowest state, while the real atom has 2 unpaired electrons (by ASE's table)."}, "run_times": ["r²SCAN+rVV10 relaxation of a bulk metal in the DFT code (2 atoms): 14 s on 8 vCPUs (AMD EPYC).", "r²SCAN+rVV10 relaxation of a clean slab (64 atoms): 392 s on 16 vCPUs (AMD EPYC).", "RPBE relaxation of a bulk metal in the DFT code (2 atoms): 13 s on 8 vCPUs (AMD EPYC).", "RPBE relaxation of a clean slab, 2 runs (64 atoms): 38 to 169 s each on 16 vCPUs (AMD EPYC).", "search for sites and paths on the learned potential PET-OMat-S v1.0.0 (65 atoms): 89 s on 8 vCPUs (AMD EPYC).", "RPBE single points that steer the search in the DFT code, 4 runs (65 atoms): 14 to 26 s each on one H100.", "search for sites and paths on the learned potential PET-OMat-S v1.0.0, corrected to the DFT points so far, 6 runs (65 atoms): 114 to 435 s each on 8 vCPUs (AMD EPYC, Intel Xeon).", "RPBE points that settle a minimum, and its search for lower states, in the DFT code, 3 runs (65 atoms): 27 to 51 s each on one H100.", "RPBE points that settle a saddle, and its search for lower states, in the DFT code, 3 runs (65 atoms): 46 to 89 s each on one H100.", "RPBE single point of a clean slab, with the search for lower states, in the DFT code (64 atoms): 175 s on 16 vCPUs (AMD EPYC).", "RPBE states of a free atom in the DFT code (1 atoms): 65 s on 8 vCPUs (AMD EPYC).", "RPBE single points for the adatom's vibrations in the DFT code, 3 runs (65 atoms): 29 to 45 s each on one H100.", "r²SCAN+rVV10 single point of a clean slab, with the search for lower states, in the DFT code (64 atoms): 408 s on 16 vCPUs (AMD EPYC).", "r²SCAN+rVV10 states of a free atom in the DFT code (1 atoms): 75 s on 8 vCPUs (AMD EPYC).", "r²SCAN+rVV10 points that settle a minimum, and its search for lower states, in the DFT code, 3 runs (65 atoms): 47 to 52 s each on one H100.", "r²SCAN+rVV10 points that settle a saddle, and its search for lower states, in the DFT code, 4 runs (65 atoms): 68 to 100 s each on one H100.", "r²SCAN+rVV10 single points that steer the search in the DFT code (65 atoms): 34 s on one H100."]}